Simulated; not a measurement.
{"formula": "Ti6Co2Ni", "space_group": "Fmmm", "property": "relaxed structure and formation energy", "method": {"name": "r²SCAN", "program": "dft", "known_error": "On magnetic metals in our tests, it missed measured formation enthalpies by 0.08 eV per atom and volumes by 2% on average. Its competing phases and elements may have used any of our builds. Put on one zero, their energies agreed within 0.13 meV per atom in nine of ten, but about one magnetic run in fifty ended in another state."}, "notes": ["A learned potential took the relaxation's first steps, and DFT finished it. No distortion of lower symmetry was looked for, except any that an order of spins or orbitals brings, so the crystal may be unstable against one.", "The hull is built from a list of measured and predicted phases of these elements, in the same method. Most of those were relaxed by a learned potential and then loosely by DFT, which in a few left the potential's cell as it was.", "In our tests the cohesive energies of 22 transition metals missed by 0.4 eV per atom on average, and a compound carries its elements' errors in proportion.", "The states at the Fermi level are averaged over about 0.1 eV.", "A label such as Ti1 counts that element's sites, in the structure's order.", "The formation energy is relative to ω-Ti (lower in r²SCAN than its usual form), ferromagnetic fcc Co (lower in r²SCAN than its usual form) and ferromagnetic fcc Ni.", "Our list of phases has no other structure of this formula, so none was compared.", "r²SCAN puts the magnetic metals Cr, Fe and Co too low in energy beside many of their compounds, so one that has been made can seem unstable, most of all where that element is among its competing phases. In our tests, the formation energies of CoSb, Co₂P, Zr₂Co, HfCo₂, FeGe, FeSi and Cr₃Si lay about 0.1 to 0.2 eV per atom above measured ones, but those of Pt's alloys with Cr or Fe (CrPt₃, FePt, FePt₃ and Fe₃Pt) lay about as far below.", "r²SCAN can give a metal moments that are too large, or that the real one lacks, and can choose the wrong order."], "structure": {"cell": {"a": 4.231, "b": 9.684, "c": 12.696}, "sites": [["Ti", "8h", 0, 0.3432, 0], ["Ti", "16m", 0, 0.1558, 0.1678], ["Co", "8i", 0, 0, 0.3345], ["Ni", "4a", 0, 0, 0]], "relaxed_in": "r²SCAN", "before_relaxation": {"source": "a guess, made by putting other elements into another crystal's structure, and relaxing or resizing it with learned potentials", "space_group": "Fmmm", "cell": {"a": 4.219, "b": 9.791, "c": 12.646}, "sites": [["Ti", "8h", 0, 0.3443, 0], ["Ti", "16m", 0, 0.1551, 0.1676], ["Co", "8i", 0, 0, 0.3337], ["Ni", "4a", 0, 0, 0]]}}, "values": {"formation_energy_eV_per_atom": -0.258, "energy_above_hull_meV_per_atom": 17, "cohesive_energy_eV_per_atom": 4.95, "band_gap_eV": 0.0, "states_at_fermi_level_per_eV_per_atom": 0.71, "unenhanced_sommerfeld_coefficient_mJ_per_K2_per_mol_of_atoms": 1.67, "density_g_per_cm3": 5.92, "volume_Å3_per_atom": 14.45, "magnetic_order": "ferromagnetic", "kind_of_order_is_decided_in_this_method": true, "net_moment_μB_per_formula_unit": 1.56, "dimensions_of_bonding": 3, "is_polar": false, "nearest_neighbours_Å": {"Ti–Co": 2.59, "Ti–Ni": 2.6}, "neighbours": {"Ti1": "2 Co at 2.59 Å, 2 Ni at 2.60 Å and 9 Ti at 2.78 to 3.04 Å", "Ti2": "3 Co at 2.60 Å, 1 Ni at 2.61 Å and 9 Ti at 2.77 to 3.02 Å", "Co": "8 Ti (2 at 2.59 and 6 at 2.60 Å), 2 Ni at 2.98 Å and 2 Co at 3.01 Å", "Ni": "8 Ti (4 at 2.60 and 4 at 2.61 Å) and 4 Co at 2.98 Å"}, "lowest_mixture_of_other_formulas": [{"formula": "TiCo", "space_group": "Pm-3m", "share_of_atoms": 0.444, "formation_energy_eV_per_atom": -0.408, "structure_is_from": "the Materials Project"}, {"formula": "Ti2Ni", "space_group": "Fd-3m", "share_of_atoms": 0.333, "formation_energy_eV_per_atom": -0.28, "structure_is_from": "the Materials Project"}, {"formula": "Ti", "share_of_atoms": 0.222}], "energy_above_that_mixture_meV_per_atom": 17}, "notes_on_the_results": {"notes": ["The relaxed crystal is itself among the listed phases, one built by analogy with a form of Co₂NiPt₆."]}, "run_times": {"relaxation_and_ground_state": ["The learned potential PET-OMat, first guess at the structure, which DFT may not use (9 atoms): 10 s on 4 vCPUs (AMD EPYC).", "r²SCAN single point, 7 runs (9 atoms): from 13 s (81 k-points, spin-polarised) to 36 s (324 k-points, spin-polarised, light settings) on 4 vCPUs (AMD EPYC), summing to 3.1 min.", "r²SCAN single point, 11 runs (spin-polarised): from 16 s (18 atoms, 160 k-points, light settings) to 45 s (36 atoms, 96 k-points, light settings) on 16 vCPUs (AMD EPYC), summing to 4.9 min.", "r²SCAN relaxation, 2 runs (spin-polarised, 5 steps): 16 s (9 atoms, 324 k-points) and 56 s (18 atoms, 384 k-points) on 16 vCPUs (AMD EPYC).", "r²SCAN single point with band energies (9 atoms, 768 k-points, bands at 313 k-points, spin-polarised): 33 s on 16 vCPUs (AMD EPYC).", "Together these used 2.0 vCPU-hours."]}}